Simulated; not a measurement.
{"formula": "CeAlH6", "space_group": "R-3", "property": "magnetic ground state among collinear orders", "method": {"name": "r²SCAN", "program": "dft", "known_error": "On compounds of Ce, Yb and the actinides in our tests, it told rightly whether a magnet has a net moment or is an antiferromagnet in 29 of 41, and gave moments to 30 of 43 that have no magnetic order. Its competing phases and elements may have used any of our builds. Put on one zero, their energies agreed within 0.13 meV per atom in nine of ten, but about one magnetic run in fifty ended in another state."}, "notes": ["The moments are spins alone, and a site's is that within a sphere whose radius is about 0.4 of its atom's shortest bond.", "r²SCAN leaves the 4f electron of trivalent Ce at the Fermi level, which can make an insulator a metal. A partly filled 4f shell has several states in r²SCAN, and a calculation can end in one that is up to 0.1 eV per atom above the lowest.", "The moment on Ce is the spin alone, without the orbital moment, which opposes the spin and is usually larger."], "caution": "Some of these results are doubtful; see the notes after them.", "structure": {"cell": {"a": 6.413, "c": 6.195}, "sites": [["Ce", "3a", 0, 0, 0], ["Al", "3b", 0, 0, 0.5], ["H", "18f", 0.0851, 0.2359, 0.6774]], "relaxed_in": "r²SCAN", "starting_structure": "a calculated one, made by putting other elements into a structure from the Materials Project or the Crystallography Open Database and relaxing it with the learned potential PET-OMat"}, "values": {"magnetic_order": "ferromagnetic", "kind_of_order_is_decided_in_this_method": false, "net_moment_μB_per_formula_unit": 1.0, "magnetisation_T": 0.16, "site_moments_μB": {"Ce": 0.91}, "list_of_orders": [{"order": "parallel spins", "energy_meV_per_magnetic_atom": 0}, {"order": "spins opposed in 1/3 of the Ce–Ce pairs at 4.24 Å", "energy_meV_per_magnetic_atom": 1.0}, {"order": "spins opposed in half of the Ce–Ce pairs at 4.24 Å", "energy_meV_per_magnetic_atom": 1.6}, {"order": "spins opposed in 2/3 of the Ce–Ce pairs at 4.24 Å", "energy_meV_per_magnetic_atom": 1.9}, {"order": "spins opposed in all of the Ce–Ce pairs at 4.24 Å", "energy_meV_per_magnetic_atom": 2.5}]}, "ground_state": {"method": "r²SCAN", "program": "dft", "energy_above_hull_meV_per_atom": 0}, "notes_on_the_results": {"notes": ["By their coarse meshes of k-points, the list's energies can be several meV off.", "The crystal's relaxation began in space group R-3m with 8 atoms in the primitive cell, and didn't keep that symmetry.", "The magnetic order is undecided, since the lowest states are too close to rank with confidence. One of them has opposed spins and no net moment, and the values are for another.", "This is the lowest state found from six collinear starts. The list's distances and energies, per Ce, are from rougher runs with fewer k-points, on the structure relaxed from parallel spins. With the full k-points, and relaxed only where that promised a gain, the best other state lies 1.0 meV per Ce higher. In the rougher runs, an opposed order at +1.6 meV per Ce has a gap in r²SCAN that is 0.11 eV wider than parallel spins'. The list leaves out the state without moments, which lies at +578.", "Beside the open 4f shell of trivalent Ce, the gap in r²SCAN usually opens at the 4f levels, and one of this size was typically a third of HSE06's in our tests.", "The search for the ground state has two passes, and its times and messages cover both. That descent is used where it ends clearly lower. The competing phases had no such descent, so a magnetic one may have a lower state too, which would raise the crystal against it. Other runs, those with parallel spins too, may have ended in higher fillings of the orbitals with no warning, so the differences between the magnetic orders can be off either way.", "The filling of the orbitals can lower the symmetry, and so split sites and k-points that would be equivalent. The space group, polarity and names of k-points here are those of the structure with any slight distortion averaged out."]}}